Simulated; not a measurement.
{"formula": "Ta2AlC", "space_group": "P6_3/mmc", "property": "the optical frequencies, with the atoms that move in each", "method": {"name": "lattice dynamics at Γ, starting from the crystal as relaxed in revPBE", "program": "our DFT code", "run_in": "revPBE", "as_run": ["Our DFT code calculated the vibrations at Γ by perturbation theory in revPBE, for the relaxed crystal."], "in_general": "The harmonic frequencies at the zone centre of the primitive cell are calculated in the ground state's own method and magnetic order, for a metal or an insulator. They leave out the longitudinal shift, anharmonicity and the rest of the zone, so they can't show that a crystal is stable. Against 15 or more crystals' measurements, r²SCAN's and HSE06's highest frequency was typically 2 or 3% off, more if soft. Our DFT code gives the force constants, or VASP the forces on displaced atoms, from which our own scripts take them. The scripts impose the crystal's symmetry and the acoustic sum rule, and find the modes."}, "notes": ["Our DFT code calculated the vibrations at Γ by perturbation theory in revPBE, for the relaxed crystal."], "structure": {"cell": {"a": 3.103, "c": 14.019}, "sites": [["Ta", "4f", "1/3", "2/3", 0.5899], ["Al", "2c", "1/3", "2/3", 0.25], ["C", "2a", 0, 0, 0]], "relaxed_in": "revPBE", "starting_structure": "a calculated one from the Materials Project"}, "values": {"lowest_optical_vibration_at_Γ_in_cm⁻¹": 62, "highest_vibration_at_Γ_without_the_longitudinal_shift_in_cm⁻¹": 653}, "notes_on_the_results": {"notes": ["Optical vibrations at Γ in cm⁻¹, each with the element that has the largest share of its kinetic energy: 62 (×2, 97% Ta), 92 (97% Ta), 113 (×2, 88% Ta), 127 (×2, 100% Ta), 164 (94% Ta), 182 (×2, 93% Al), 182 (×2, 88% Al), 189 (100% Ta), 326 (94% Al), 341 (93% Al), 626 (97% C), 627 (97% C), 653 (×2, 97% C), 653 (×2, 97% C).", "Each element's frequency in cm⁻¹, if one of its atoms moved in every primitive cell, all in step, with the other atoms held, as a root mean square over sites and directions: Ta 139, Al 236 and C 634. That leaves out the forces between an atom and its own copies, the nearest 3.1 Å away, so an atom that moved alone could be far faster. The root mean square of all the frequencies at Γ, with the three acoustic ones as zero, is 352 cm⁻¹."]}, "run_times": {"this_calculation": ["Our DFT code, revPBE DFPT Γ-point phonons with their ground state (8 atoms, 1,024 k-points): 75 s on 16 vCPUs (Intel Xeon)."]}}